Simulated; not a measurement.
{"formula": "Cs4NaPu3O12", "space_group": "Im-3m", "property": "refractive index and optical absorption", "method": {"name": "r²SCAN by independent particles, moved to HSE06's gap, without excitons, local fields, phonons or spin–orbit coupling", "program": "dft", "known_error": "We have no test on magnets, and in our tests on 54 other crystals with direct gaps over 1.2 eV, it missed the refractive index measured below the gap by 3% on average."}, "notes": ["Spin–orbit coupling, which is left out, splits a partly filled f shell, and may change the gap and this spectrum markedly.", "The onsets share the error of HSE06's gap. We have no test on such magnets, and in our tests on four magnetic dioxides of actinides HSE06 missed the measured gap by 0.3 eV on average.", "The remaining notes are on the crystal's structure and ground state.", "A partly filled 5f shell has several states in r²SCAN, and a calculation can end in one that is up to 0.1 eV per atom above the lowest, with another gap and another ranking of the magnetic orders.", "r²SCAN puts the filled 5f levels of plutonium too high and the empty ones too low, so the real gap may be much wider than r²SCAN's, as it was by 1.5 to 2 eV in our tests of three dioxides.", "With spin–orbit coupling a gap in r²SCAN is usually too narrow, so it needn't be nearer the real one than the gap without.", "r²SCAN can choose the wrong magnetic order, or give one to a crystal that really has none."], "caution": "Some of these results are doubtful; see the notes after them.", "values": {"refractive_index_at_long_wavelengths": 2.15, "electronic_permittivity": 4.62, "refractive_index_at_589_nm": 2.32, "abbe_number": null, "onset_of_direct_absorption_at_1_per_μm_eV": 2.52, "onset_above_band_gap_eV": 0.28, "onset_of_direct_absorption_at_10_per_μm_eV": 2.76, "direct_absorption_at_589_nm_per_μm": 0, "efficiency_of_an_ideal_solar_cell_0.5_μm_thick_by_direct_absorption_percent": 11.6}, "structure": {"cell": {"a": 8.832}, "sites": [["Cs", "8c", 0.25, 0.25, 0.25], ["Na", "2a", 0, 0, 0], ["Pu", "6b", 0, 0.5, 0.5], ["O", "12d", 0.25, 0, 0.5], ["O", "12e", 0.2912, 0, 0]], "relaxed_in": "r²SCAN", "starting_structure": "a calculated one from the Alexandria database"}, "ground_state": {"method": "r²SCAN", "program": "dft", "energy_above_hull_meV_per_atom": 2, "magnetic_order": "ferrimagnetic", "kind_of_order_is_decided_in_this_method": false}, "notes_on_the_results": {"notes": ["Every transition is moved up by 1.60 eV, which makes the least direct gap 2.31 eV, as in HSE06. The band gap in HSE06 is 2.24 eV, and without phonons nothing is absorbed between the two.", "The transition across r²SCAN's least direct gap, at Γ, is forbidden or nearly so: its Kane energy 2|p|²/m is under 0.01 eV. No transition at that point up to 3.0 eV higher has a mean Kane energy of 1 eV.", "Some polarisation reaches 1 per μm at 2.50 eV, and at 2.64 eV all of them do, a spread of 0.14 eV.", "Up to 9 eV, the mean ε₂, smoothed by 0.1 eV, has peaks of 2.0 at 2.9 eV, 3.6 at 3.7 eV, 3.1 at 5.9 eV and 3.5 at 6.8 eV.", "The mean index rises by 0.3527 from 656 to 486 nm, for an Abbe number of 3.7, which doesn't count, since the crystal absorbs at or near those wavelengths.", "Sunlight (AM1.5G) offers 9.9 mA/cm² above the band gap of 2.24 eV, of which a film 500 nm thick on a mirror, with no reflection at its front, absorbs 6.5 by direct transitions. With only the radiative loss of a perfect absorber with that gap, a film's efficiency would be 11.6%. That is as uncertain as the absorption near the edge.", "The shift exceeds the gap that it corrects, so the strength of the absorption near the edge is uncertain. Where that absorption is strong, the index is uncertain too, even at long wavelengths. In a magnet one shift for all transitions is crude, and those within an ion's own shell, which colour many such crystals, are missing. Its magnetic order, with its orbitals, has less symmetry than the given structure, and so adds to any difference between polarisations. Domains, or warmth, would average that part out. With Pu, spin–orbit coupling could lower the edge by anything from almost nothing to about 1.2 eV, and no value from this spectrum is corrected for that. If p, d or f levels of Pu form a band edge, spin–orbit coupling mixes them, which can brighten a weak or forbidden transition, though not one that parity forbids, and can shrink the spread between polarisations. r²SCAN misplaces the f levels of Pu, so the transitions from or to them are unreliable.", "The order of its spins splits polarisations that the given structure makes alike, so the spread of the onsets is unsure, and the birefringence may owe something to that order.", "The remaining notes are on the crystal's structure and ground state.", "The ground state's moments on plutonium are the spins alone, without the orbital moments that spin–orbit coupling brings. The real moments on plutonium, and their order, may be quite different, or they may vanish.", "The magnetic order is undecided, since the lowest states are too close to rank with confidence.", "A distortion to a lower symmetry strains the crystal by up to 0.5% and shifts atoms by up to 0.10 Å, which is averaged out in the structure that is given."]}, "run_times": {"this_property": ["HSE06 single point with band energies, 2 runs (20 atoms, 3×3×3 k-mesh, bands at 5 k-points, spin-polarised): 6.7 to 7.1 min each on 16 vCPUs (AMD EPYC).", "PBEsol+U single point, 2 runs (20 atoms, 8 k-points, spin-polarised): 23 to 33 s each on 4 vCPUs (Intel Xeon).", "PBEsol+U search for the lowest filling of the orbitals (20 atoms, 8 k-points, spin-polarised, light settings): 86 s on 4 vCPUs (Intel Xeon).", "r²SCAN single point with independent-particle optics, 2 runs (20 atoms, 105 k-points, spin-polarised): 2.9 min (1 k-point for the optics, 64 empty bands) and 27 min (106 empty bands, k·p interpolation between the k-points) on 16 vCPUs (Intel Xeon).", "Together these used 12 vCPU-hours."]}}